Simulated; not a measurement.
{"formula": "Ca3PbTe4", "space_group": "Pmmm", "property": "spin–orbit splittings at the band edges", "method": {"name": "r²SCAN with spin–orbit coupling", "program": "dft", "known_error": "In our tests on 11 semiconductors with no atom heavier than tellurium, r²SCAN's split-off energies were typically 5% under the measured ones (in Carrier and Wei, arXiv:cond-mat/0403409), while its gaps are usually too narrow, and its spin splittings have had only one test against measurement (Sakano et al., arXiv:1205.3005)."}, "notes": ["The bands, and so the gap, were made self-consistent with spin–orbit coupling, with no atom moved.", "The crystal has an inversion, which with time reversal keeps every level twofold, so no band's spins are split.", "The ground state's gap with the coupling is from another run, whose band edges were sought in another way.", "Coordinates of k are in the reciprocal axes of the conventional cell.", "The remaining notes are on the crystal's structure and ground state.", "Without spin–orbit coupling, the gap in r²SCAN+rVV10 of a compound of Pb, Bi or Po can be far wider than the real one, as it is in PbTe and Bi₂Te₃.", "With spin–orbit coupling a gap in r²SCAN+rVV10 is usually too narrow, so it needn't be nearer the real one than the gap without."], "values": {"r²SCAN_gap_without_the_coupling_eV": 1.96, "r²SCAN_gap_with_the_coupling_eV": 1.52, "valence_top_at": "zone-boundary point k = (0.5, 0.5, 0)", "conduction_bottom_at": "zone-boundary point k = (0, 0.5, 0.5)", "valence_spin_splitting_meV": 0, "valence_spin_splitting_coefficient_α_eV_Å": 0, "conduction_spin_splitting_meV": 0, "conduction_spin_splitting_coefficient_α_eV_Å": 0}, "structure": {"cell": {"a": 4.517, "b": 6.392, "c": 9.057}, "sites": [["Ca", "1a", 0, 0, 0], ["Ca", "2t", 0.5, 0.5, 0.2489], ["Pb", "1c", 0, 0, 0.5], ["Te", "1e", 0, 0.5, 0], ["Te", "1g", 0, 0.5, 0.5], ["Te", "2s", 0.5, 0, 0.2445]], "relaxed_in": "r²SCAN+rVV10", "starting_structure": "a calculated one, made by putting other elements into a structure from the Materials Project or the Crystallography Open Database and relaxing it with the learned potential PET-OMat"}, "ground_state": {"method": "r²SCAN+rVV10", "program": "dft", "energy_above_hull_meV_per_atom": 12, "magnetic_order": "none"}, "notes_on_the_results": {"notes": ["Without the coupling, the conduction edge at the zone-boundary point k = (0.5, 0.5, 0) has three levels within 1.55 eV. With it, the second pair of levels there lies 1.22 eV higher than the first, and the third 2.01 eV higher. The closest fit to one threefold level has a split-off energy of 1.17 eV. That doesn't count as a value, since levels so far apart may be unrelated, and fit by chance.", "Without the coupling, the valence edge isn't a threefold level that lies clear of the other bands, so it gets no split-off energy."]}, "run_times": {"this_property": ["r²SCAN single point, 2 runs (8 atoms): 9 s (36 k-points) and 17 s (140 k-points) on 4 vCPUs (Intel Xeon).", "r²SCAN single point with band energies, 2 runs (8 atoms, 36 k-points): 25 s (bands at 38 k-points) and 26 s (bands at 79 k-points) on 4 vCPUs (Intel Xeon).", "r²SCAN+SOC single point with band energies (8 atoms, 36 k-points, with a search for the band edges over many further k-points): 24 s on 16 vCPUs (Intel Xeon).", "Together these used 12 vCPU-minutes."]}}